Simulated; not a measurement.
{"step": "Al(C2H5)Cl* → AlCl* + C2H5*", "face": "IrAl(110)", "about": "Part of a network of reactions for the thermal atomic layer deposition of IrAl on itself. The slab was cut from the crystal at rev-vdW-DF2's lattice (a = 3.006 Å), and is 6.5 Å thick, with its lowest 50% of atoms held and Al and Ir outermost. In rev-vdW-DF2 it had the lowest surface energy, by only 1 to 3%, of 8 endings of 5 low-index faces that aren't polar, each in its smallest cell, at chemical potentials midway between those of the film's equilibria with its two neighbouring solids. In rev-vdW-DF2's tests of this slab with Cl, CO and an adatom, a finer k-mesh than the energies' moved an energy of adsorption by up to 0.04 eV (2.2%), a wider cell (where the site was the same) by 0.02 eV (1.0%), and more held layers by 0.08 eV (4.1%), where the percentages are of those energies' mean size.", "method": "Plane-wave PAW DFT in our DFT code. rev-vdW-DF2 made the structures and vibrations, from starts that learned potentials proposed, and r²SCAN+rVV10, optB88-vdW and RPBE are single points on those structures. optB88-vdW is close kin to rev-vdW-DF2, so their agreement shows little, and RPBE has no dispersion, so it binds large fragments too weakly. A star marks what is adsorbed. Each fragment is alone in its cell on a clean face, where a film that grows is crowded and rough. Energies are electronic, with no zero-point energy unless they say so. The slab is Al32Ir32, with its lowest 32 atoms held, in a cell of 1.02 nm² by 25 Å, with a dipole correction. Its k-mesh is 2×2 shifted for structures and 3×3 for energies, which are extrapolated from a Gaussian smearing of 0.2 eV. Each energy had a search for lower electronic states. rev-vdW-DF2's also tested for a magnet, and the other methods have spin only where it found one. Wavenumbers are with the slab held still, so by the reduced mass the stretch of a bond to one of its atoms is too low, by up to about half where that atom is much the lighter. Reactants and products are each at their lowest found, and apart, from runs that aren't among those timed here. Atoms count as bonded within 1.22 times the sum of their covalent radii plus 0.1 Å, and hollows of different stacking aren't told apart.", "search": "The learned potential PET-MAD began 18 scans and 40 guesses with the bonds half made, and refined the lowest, which it also tried at 24 other places. Another learned potential climbed from 32 copies of the lowest tops. DFT tried 2 of the lowest paths, and a lower one may exist. Moves between sites and conformers are taken to be faster than the step. One calculator jumped between all these structures, which is the likely cause of any warning on its trajectory's energy.", "known_errors": ["Against 15 barriers of small molecules on Ru, Rh, Ir and NiAl, derived from measurements (three are those of functionals that match molecular beams, one of them RPBE), the mean absolute error was 0.41 eV (46% of the mean size) in rev-vdW-DF2, 0.50 (55%) in r²SCAN+rVV10, 0.35 (39%) in optB88-vdW and 0.16 (18%) in RPBE. On average rev-vdW-DF2 put the 7 from the gas 0.56 eV (77%) too low, the 5 splittings on the surface 0.29 eV (31%) too low and the 3 recombinations 0.28 eV (22%) too high. In rev-vdW-DF2, 29 differences between them of over 0.2 eV (0.87 on average) were 58% off, and 86% had the right sign. So rev-vdW-DF2 missed our pass mark (0.2 eV and 25%, with differences under 50% off and 85% right in sign). RPBE met it. Trends between faces are barely tested. No measured case had a halogen, a precursor or a large ligand, or was on Mo or a silicide.", "In all 26 whole reactions that were checked against tabulated enthalpies (of metal halides, carbonyls and RuO₄), all four methods put the way from the gaseous precursor to the film too far uphill, by a mean 1.6 to 1.9 eV a molecule (47% to 57% of the mean size). Their spread doesn't show this error, and how it's shared among the steps is unknown.", "A random 162 steps were searched again on PET-MAD alone, about three times as hard and from another seed. In rev-vdW-DF2 its top was over 0.1 eV lower (about 14% of a typical barrier) in 24, and that much higher in 11. Only 10 of the lower ones were converged saddles that lead to the products, and those were at most 0.5 eV lower.", "As a test of the program alone, VASP made r²SCAN+rVV10 single points on the same structures for 1099 steps of smaller fragments without spin. Its barriers differed from our DFT code's by a mean 0.004 eV (0.6% of their mean size), and by at most 0.03."], "outcome": "The top is a saddle that was converged on DFT's forces, with a negative curvature along its mode. DFT relaxations from its two sides gave the structures before and after it. Those could stop at 0.05 eV/Å, so either may be a shelf and no true minimum.", "top_above_the_reactants_eV": {"rev-vdW-DF2": 0.6, "r²SCAN+rVV10": 0.56, "optB88-vdW": 0.67, "RPBE": 0.7, "range": "0.14 eV, 22% of their mean size (0.11 eV without RPBE)"}, "reaction_energy_eV": {"rev-vdW-DF2": -0.2, "r²SCAN+rVV10": -0.29, "optB88-vdW": -0.12, "RPBE": -0.18, "range": "0.17 eV, 86% of their mean size (0.17 eV without RPBE)", "signs": "agree"}, "rates": {"about": "By transition-state theory, at kT/h over the highest in free energy of the top and the two sides, with no tunnelling, diffusion or count of equivalent paths. Where two fragments meet, a constant is per site, and is to be multiplied by both coverages. The adsorbate's atoms vibrate harmonically on a rigid slab, with imaginary modes and those under 50 cm⁻¹ raised to that, which understates the entropy of what is loosely bound.", "°C": [200, 300, 400], "forward": {"rev-vdW-DF2_zero_point_change_to_the_top_eV": -0.01, "rev-vdW-DF2_prefactor_over_the_top_at_300_°C_per_s": "2.0e+12", "log10_rate_constant_per_s": {"rev-vdW-DF2": [6.1, 7.1, 7.9], "r²SCAN+rVV10": [6.5, 7.5, 8.2], "optB88-vdW": [5.2, 6.5, 7.3], "RPBE": [5.0, 6.3, 7.2], "range": [1.5, 1.2, 1.0], "range_without_RPBE": [1.3, 1.0, 0.9]}}, "backward": {"rev-vdW-DF2_zero_point_change_to_the_top_eV": -0.03, "rev-vdW-DF2_prefactor_over_the_top_at_300_°C_per_s": "1.5e+12", "log10_rate_constant_per_s": {"rev-vdW-DF2": [4.0, 5.4, 6.4], "r²SCAN+rVV10": [3.4, 5.0, 6.0], "optB88-vdW": [4.0, 5.4, 6.4], "RPBE": [3.1, 4.7, 5.8], "range": [0.9, 0.7, 0.6], "range_without_RPBE": [0.6, 0.4, 0.4]}}}, "in_rev-vdW-DF2": {"apart": {"Al(C2H5)Cl*": "Al to 2 Al and 2 Ir; Cl to 1 Al", "AlCl*": "Al to 2 Al and 2 Ir", "C2H5*": "C to 1 Ir"}, "along_the_path": {"before": {"eV_against_the_top_on_the_structures_mesh": -0.25, "parting_Al1–C2_Å": 2.36, "bonded": "Al to 2 Al and 2 Ir; C to 1 Ir"}, "top": {"eV_against_the_top_on_the_structures_mesh": 0.0, "parting_Al1–C2_Å": 2.78, "bonded": "Al to 1 Ir; C to 1 Ir"}, "after": {"eV_against_the_top_on_the_structures_mesh": -0.85, "parting_Al1–C2_Å": 4.63, "bonded": "Al to 2 Al and 2 Ir; C to 1 Ir"}}, "at_the_top": {"bonds_to_the_slab_Å": {"Al1–Ir(s)": [2.29], "C2–Ir(s)": [2.19]}, "own_bonds_Å": {"C2–H3": 1.12, "C2–H4": 1.1, "C2–C5": 1.53, "C5–H6": 1.11, "C5–H7": 1.1, "C5–H8": 1.1, "Al1–Cl9": 2.1}, "bader_charge_e": 0.77, "bader_charges_e": {"Al1": 1.88, "C2": -0.16, "H3": -0.14, "H4": 0.01, "C5": 0.02, "H6": -0.04, "H7": -0.01, "H8": 0.01, "Cl9": -0.79}, "work_function_eV": {"clean": 5.22, "with_it": 4.86}, "d_band_centre_of_the_bonded_atoms_when_clean_eV": -1.69, "largest_move_of_a_slab_atom_Å": 0.19, "wavenumbers_cm-1": "51i 21 60 66 103 123 186 224 238 308 429 584 623 879 948 978 1147 1190 1361 1407 1427 1429 2679 2880 2934 2953 2972", "structure_Å": "Al1 0.00 0.00 2.11; C2 1.57 2.29 2.13; H3 0.56 2.03 2.55; H4 1.63 3.36 2.40; C5 2.66 1.55 2.91; H6 2.70 0.46 2.70; H7 3.66 1.94 2.67; H8 2.51 1.67 4.00; Cl9 -0.18 -0.26 4.19; Ir(s) -0.17 -0.33 -0.15; Ir(s) 1.60 2.15 -0.06"}}, "run_times": ["a search for a fragment's poses with the learned potential PET-MAD (73 atoms): 405 s on 16 vCPUs (AMD EPYC).", "a search for a step's saddles with the learned potential PET-MAD (73 atoms): 520 s on 16 vCPUs (AMD EPYC).", "rev-vdW-DF2 search for a saddle and its ends in our DFT code, with the learned potential PET-MAD choosing the steps (73 atoms): 3,091 s on 16 vCPUs (AMD EPYC).", "rev-vdW-DF2 relaxation of a slab in our DFT code (64 atoms): 18 s on 16 vCPUs (AMD EPYC).", "rev-vdW-DF2 single point on a slab in our DFT code, with a search for lower electronic states, 3 runs (64 to 73 atoms): 13 to 250 s each on 16 vCPUs (AMD EPYC, Intel Xeon).", "r²SCAN+rVV10 single point on a slab in our DFT code, with a search for lower electronic states, 2 runs (64 to 73 atoms): 79 to 317 s each on 16 vCPUs (AMD EPYC, Intel Xeon).", "optB88-vdW single point on a slab in our DFT code, with a search for lower electronic states, 2 runs (64 to 73 atoms): 30 to 42 s each on 16 vCPUs (AMD EPYC).", "RPBE single point on a slab in our DFT code, with a search for lower electronic states, 2 runs (64 to 73 atoms): 19 to 28 s each on 16 vCPUs (AMD EPYC).", "searches for saddles and their ends with a learned potential, and not DFT (73 atoms): 45 s on one shared H100.", "rev-vdW-DF2 force constants of an adsorbate by finite differences in our DFT code, 2 runs (73 atoms): 332 to 992 s each on 16 vCPUs (AMD EPYC, Intel Xeon)."]}